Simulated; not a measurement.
{"title": "A matched pair for the selective deposition of SiGe or Ge: GeCl₄, with no inhibitor, on bare Si and on Al₂O₃", "precursor": "GeCl₄ [germanium tetrachloride]", "series": ["Selective deposition: each precursor, with no inhibitor, on two surfaces. The first is bare Si(100), with buckled dimers (p(2×2)), and the second is amorphous Al₂O₃ with 7.2 OH per nm²", "Selective deposition: GeCl₄ [germanium tetrachloride], with no inhibitor, on two surfaces. The first is bare Si(100), with buckled dimers (p(2×2)), and the second is each member in turn"], "method": "Plane-wave PAW DFT, on periodic slabs. Learned potentials quenched any glass and proposed the poses and paths, and r²SCAN+rVV10 refined the lowest, so it gives the structures, bond lengths and charges. The other functionals' energies are single points on those structures, with hybrids only where the slab has a gap. A lower pose or path may exist, and only a few sorts of first reaction were searched.", "known_errors": "Such calculations failed our test of whether they predict a measured selectivity. A kinetic rule, which we fixed beforehand, turned their energies into a call of growth on one surface, on the other, or with no selectivity. It was right for 22 of 50 published cases (44%), where always saying “no selectivity” is right for 25. Of the 25 selective cases it got 6 and had 3 backwards, and it called 9 of the other 25 selective. Where all the functionals agreed it was right for 19 of 38. On 24 further cases it got 11, as does that same guess. This tests the slabs, the energies and that rule together, and says nothing of any one energy's accuracy. The simpler comparisons of rates that are given here weren't tested themselves, and neither they nor the methods' agreement should be read as a forecast of whether or where a film grows. Each surface is one small, ideal patch, which is taken to stay as it is. A rate is that of the most reactive site that was found, however scarce, so a face with few such sites can seem as reactive as one with many. Steps, grain boundaries, dirt, later reactions, the precursor's decomposition in the gas and the growth of nuclei are left out, so a ratio of first steps' rates isn't a film's selectivity. This method's transition states missed our check against measurements: r²SCAN+rVV10 put 18 of 19, mostly of small molecules on silicon and metals, lower against the gas than experiments do, and was off by 0.38 eV on average (76% of their mean size, or 3.7 decades in a rate at 250 °C), and rev-vdW-DF2 by 0.30 eV (59%). A second check judged r²SCAN+rVV10's mean errors by pass marks that we fixed beforehand. Its measurements are mostly of small molecules, and its desorptions mostly of weakly bound ones, near 200 K. The 55 free-energy barriers to desorption from metals were 22% off, mostly too high, which passes, but is no better than guessing one value for all (rev-vdW-DF2 was 30% off, mostly too low, and misses). Without Au and Ag r²SCAN+rVV10's error is 32%, which would miss. The 31 on bare oxides and graphite were 18% off, which passes (rev-vdW-DF2 was 29% off, and misses). The 20 prefactors of desorption were 1.5 decades off, mostly too high, which only just passes, but is no better than guessing one value for all. The 16 free-energy barriers to a first reaction on metals were 26% off, mostly too low, which misses (rev-vdW-DF2 was 26% off, mostly too low, and misses). The 14 free-energy barriers to a layer's decomposition on metals were 51% off, mostly too high, which misses, and is no better than guessing one value for all (rev-vdW-DF2 was 50% off, and misses). The worst was four times too high, in a perfect layer that left its fragments no free site, and 3 more layers gave no value. The 10 chances that a precursor reacts at a collision were 4.2 decades off, too high in 8, which misses, and is no better than guessing one value for all (rev-vdW-DF2 was 4.0 decades off, too high in 8, and misses). About half of those references are our estimates from the dose that saturates a face, whereas the calculation is for its best site. The 12 chances that H₂ or CH₄ reacts at a collision with a metal were 1.6 decades off, too high in 12, which passes (rev-vdW-DF2 was 1.0 decades off, too high in 10, and passes). The 43 full layers' densities were 27% off, which misses. On metals the outcome was right for 42 of 43 molecules that react on heating, and 18 of 27 that leave whole, which misses. Another 5 of its slowest cases hadn't ended. No rate was checked for a precursor of Mo, Ru or Hf, on a native oxide, or for any precursor on a layer. The Al₂O₃ slab isn't in its lowest form. The values here count from the slab as it was prepared, unless they say otherwise.", "definitions": "Energies are electronic ones, in eV, with no zero-point term. A binding energy, a top and a reaction energy count from the surface and the molecule apart, and are negative where they lie lower. A reaction's top is its highest saddle, or what stands in for one, and its products may lie higher still. Its barrier is that top above the whole molecule's bound state, as it's given. No barrier was searched between that state and the gas or a path's start, so the desorption barrier is taken as the binding's size. A reaction's values are those of the site where its path was followed, and its product may lie lower at another. A table of the fastest reaction's rates takes each method's own fastest at each temperature. A star marks what is bound to the surface, and ·H a molecule or ligand that has taken up a hydrogen.", "rates": {"about": "Rates are by transition-state theory, from each named method's energies on r²SCAN+rVV10's structures, with a value for each temperature. The spread is the range of the methods' logarithms. rev-vdW-DF2 and optB88-vdW are close kin, so their agreement shows little. Gases are ideal, with their translation, rigid rotation, symmetry number and spin. Calculated vibrations are r²SCAN+rVV10's harmonic ones, of the whole molecule and of the surface's light atoms that it engages. A small imaginary one counts as real, and any under 50 cm⁻¹ is raised to that. Estimated vibrations come from a rule of ours, which turns a gas's rigid motions into soft vibrations and is fitted to calculated ones, so their prefactors are only typical ones. On 919 calculated states, most of them outside that fit, it misses the free energy's thermal part by 12% on average (about 13-fold in a rate at 280 °C), and by far more with bulky ligands, so it's shifted to match a like calculated state where there is one. Every site is taken to cover 0.2 nm², to match the calculated one, to ignore its neighbours and to trap each molecule that strikes it while it's empty. Desorption follows from that by detailed balance. “At once” marks a constant over kT/h, about 10¹³ s⁻¹, where this theory fails and no spread is given. A reaction's rate is how fast an unreacted site is converted for good, if that were its only reaction. A product can fall back until its by-product leaves, or until a further step uses it up, which is assumed to take a second. Only the time that a site spends unreacted is counted, so a rate can exceed that step's. The rate includes the wait for a molecule, so it can't exceed the collisions, and methods that all reach that limit may still differ on the barrier. Tunnelling, other conformers and a weakly bound molecule's free gliding are left out, so the spread isn't the whole error. These are single steps on an ideal face, and not rates of growth.", "celsius": [400, 500, 600], "pressures_Pa": {"precursor": 10}}, "surfaces": {"bare Si": {"is": "bare Si(100), with buckled dimers (p(2×2))", "note": "The p(2×2) buckling stands in for the real face's closely related c(4×2).", "slab's_band_edges_from_the_vacuum_eV": {"r²SCAN+rVV10": {"highest_filled": -5.35, "lowest_empty": -4.9}, "HSE06-D3(BJ)": {"highest_filled": -5.51, "lowest_empty": -4.7}}}, "Al₂O₃": {"is": "amorphous Al₂O₃ with 7.2 OH per nm²", "note": "This is one patch of 1.1 nm² of one glass, whose sites differ from each other and from other patches'.", "slab's_band_edges_from_the_vacuum_eV": {"r²SCAN+rVV10": {"highest_filled": -6.72, "lowest_empty": -2.14}, "HSE06-D3(BJ)": {"highest_filled": -7.6, "lowest_empty": -1.92}}}}, "precursor_on_the_clean_surfaces": {"bare Si": {"cell": "1.18 nm², 72 atoms before the gas, 2×2 k-points and 510 eV", "doubts": ["Scissions were searched for within a row of dimers. One across the trough between two rows is given only if a pose fell that way, and its top might be lower, as one molecule's was by 0.25 eV.", "Some of these results are doubtful; see the notes after them."], "whole_molecule": {"held_by": "no bond or hydrogen bond, going by distances", "shortest_distances_Å": {"its Cl to the face's Si": 3.1}, "binding_energy_eV": {"r²SCAN+rVV10": -0.45, "rev-vdW-DF2": -0.46, "optB88-vdW": -0.59, "HSE06-D3(BJ)": -0.65, "spread": "0.20 eV (44%)"}, "vibrations": "calculated", "desorption": {"log10_rate_constant_per_second": {"r²SCAN+rVV10": [13.1, "at once", "at once"], "rev-vdW-DF2": [13.0, "at once", "at once"], "optB88-vdW": [12.1, 12.8], "HSE06-D3(BJ)": [11.6, 12.1]}}}, "fastest_reaction_by_r²SCAN+rVV10_at_500_C": {"equation": "GeCl₄ → GeCl₃* + Cl*", "doubts": ["Some of these results are doubtful; see the notes after them."], "sort": "scission of its Ge–Cl bond", "lengths_at_its_top_Å": {"Ge–Cl, parting": 2.23, "Ge–Si, forming": 3.54, "Cl–Si, forming": 2.45}, "barrier_eV": {"r²SCAN+rVV10": 0.09, "rev-vdW-DF2": 0.09, "optB88-vdW": 0.11, "HSE06-D3(BJ)": 0.12, "spread": "0.03 eV"}, "top_eV": {"r²SCAN+rVV10": -0.36, "rev-vdW-DF2": -0.38, "optB88-vdW": -0.48, "HSE06-D3(BJ)": -0.53, "spread": "0.17 eV (47%)"}, "reaction_energy_eV": {"r²SCAN+rVV10": -3.24, "rev-vdW-DF2": -3.09, "optB88-vdW": -3.28, "HSE06-D3(BJ)": -3.44, "spread": "0.35 eV (11%)"}, "vibrations": "calculated", "log10_prefactor_per_second_at_500_C": 12.3, "notes_on_the_results": {"doubts": ["Another proposed path, which might be lower, came to nothing in DFT."]}}, "log10_rate_of_the_fastest_reaction_per_site_per_second": {"r²SCAN+rVV10": [2.7, 2.4, 2.3], "rev-vdW-DF2": [2.7, 2.5, 2.3], "optB88-vdW": [3.5, 3.2], "HSE06-D3(BJ)": [3.4, 3.2]}, "notes_on_the_results": {"doubts": ["The search for poses also met a reacted state (GeCl₄ → GeCl₂* + Cl* + Cl*) at about -4.9 eV in r²SCAN+rVV10, below the bound molecule and every product on the surface that is given. No path to it is given, so the molecule may be held more firmly than these values and rates suggest."]}}, "Al₂O₃": {"cell": "1.11 nm², 111 atoms before the gas, 1×1 k-points and 540 eV", "doubts": ["Some of these results are doubtful; see the notes after them."], "whole_molecule": {"held_by": "1 bond between its Ge and the face's O and 1 hydrogen bond between its Cl and the face's H", "shortest_distances_Å": {"its Ge to the face's O": 2.0, "its Cl to the face's H": 2.44}, "its_most_stretched_bond": "Ge–Cl, by 5%", "bader_charge_of_the_bound_molecule_e": -0.14, "binding_energy_eV": {"r²SCAN+rVV10": -0.92, "rev-vdW-DF2": -0.71, "optB88-vdW": -0.93, "HSE06-D3(BJ)": -1.02, "ωB97M-V": -0.95, "spread": "0.31 eV (34%)"}, "vibrations": "calculated", "desorption": {"log10_prefactor_per_second_at_500_C": 16.7, "log10_rate_constant_per_second": {"rev-vdW-DF2": [12.8, "at once", "at once"], "optB88-vdW": [11.2, 11.9, 12.4], "HSE06-D3(BJ)": [10.5, 11.9], "ωB97M-V": [11.0, 11.8, 12.3]}}}, "fastest_reaction_by_r²SCAN+rVV10_at_500_C": {"equation": "O–H* + GeCl₄ → O–GeCl₃* + HCl", "sort": "exchange of its Cl with the face's O–H", "lengths_at_its_top_Å": {"O–H, parting": 0.99, "Ge–Cl, parting": 2.94, "H–Cl, forming": 2.14, "Ge–O, forming": 1.82}, "barrier_eV": {"r²SCAN+rVV10": 0.25, "rev-vdW-DF2": 0.19, "optB88-vdW": 0.22, "HSE06-D3(BJ)": 0.33, "ωB97M-V": 0.33, "spread": "0.14 eV (56%)"}, "top_eV": {"r²SCAN+rVV10": -0.66, "rev-vdW-DF2": -0.52, "optB88-vdW": -0.71, "HSE06-D3(BJ)": -0.69, "ωB97M-V": -0.62, "spread": "0.19 eV (29%)"}, "reaction_energy_with_the_by_product_in_the_gas_eV": {"r²SCAN+rVV10": -0.35, "rev-vdW-DF2": -0.26, "optB88-vdW": -0.39, "HSE06-D3(BJ)": -0.43, "ωB97M-V": -0.38, "spread": "0.17 eV (49%)"}, "desorption_barrier_of_the_by_product_eV": {"r²SCAN+rVV10": 0.42, "rev-vdW-DF2": 0.39, "optB88-vdW": 0.46, "HSE06-D3(BJ)": 0.43, "ωB97M-V": 0.4, "spread": "0.07 eV (17%)"}, "vibrations": "calculated"}, "log10_rate_of_the_fastest_reaction_per_site_per_second": {"rev-vdW-DF2": [2.8, 2.4, 2.1], "optB88-vdW": [3.9, 3.5, 3.2], "HSE06-D3(BJ)": [3.8, 3.4, 3.0], "ωB97M-V": [3.5, 3.0, 2.6]}, "other_reactions": [{"equation": "GeCl₄ → GeCl₃* + Cl*, with one of the face's OH pulled off it and onto the Ge, so that the unit has no bond to the face", "doubts": ["Some of these results are doubtful; see the notes after them."], "r²SCAN+rVV10": {"top_eV": -0.07, "reaction_energy_eV": -1.12}, "notes_on_the_results": {"doubts": ["At 500 °C its product mostly falls back.", "Its saddle is very loose, or another motion's.", "Its product is a neutral GeHOCl₃ with no bond to the face, which could desorb. That wasn't calculated, so its rate isn't that of anything's staying, and leaves out any escape before that product falls back.", "A path with a saddle 0.45 eV lower was passed over, for its poorer product or its other stages."]}}], "notes_on_the_results": {"doubts": ["One of the face's protons moved to, or well towards, another atom under the bound molecule. The binding includes that, and no barrier to it was searched for."]}}}, "comparison": {"about": "These are calculated steps on ideal slabs, and no forecast of whether or where a film grows, even where the methods agree. A rule that we built on such steps called 22 of 50 published cases of selective deposition rightly (44%), where always saying “no selectivity” gets 25. What follows comes from the same states as the rates above. The precursor's uptake is how often an empty site gains it for at least a second. Where the bound molecule stays that long, every collision is assumed to count, less any that a calculated saddle before that state turns back. Otherwise it's the collisions times the chance of its likeliest reaction that leaves its central atom there. It has a range where a product can fall back or carry that atom off, or where the whole molecule, if it ignored its neighbours, would fill most sites but leaves within a second, as the further step that uses that state up takes a second or no time. Where r²SCAN+rVV10 has a by-product leave within that second, its calculated exit is the further step, and gives no range.", "log10_of_the_precursor's_uptake_on_bare Si_over_that_on_Al₂O₃": {"rev-vdW-DF2": [-0.1, 0.1, 0.2], "optB88-vdW": [-0.4, -0.4, -0.2], "HSE06-D3(BJ)": [-0.1, 0.0, 0.1]}, "at_500_C": "By r²SCAN+rVV10, on bare Si the precursor is taken up by reacting (GeCl₄ → GeCl₃* + Cl*), at about 10^2 s⁻¹. On bare Si that reaction may have an easier way than the one that is given, so the rate may be too low. On bare Si a reaction whose path wasn't found could be faster. On Al₂O₃ the precursor is taken up by reacting (O–H* + GeCl₄ → O–GeCl₃* + HCl), at about 10^3 s⁻¹. On Al₂O₃ part of that reaction's way has no calculated top, so the rate may be too high. Its calculated uptake is within tenfold on the two by all 4 methods. It's over 1 s⁻¹ on both by all 4 methods."}, "run_times": {"about": "Measured hours of all the calculations that this pair draws on, most of which other records share. A card is a GPU.", "programs": ["dft", "dft", "PET-MAD-S 1.6.0", "simple-dftd3 1.7"], "r²SCAN+rVV10": {"core_hours": 106.37}, "rev-vdW-DF2": {"core_hours": 6.55}, "optB88-vdW": {"core_hours": 6.03}, "HSE06-D3(BJ)": {"core_hours": 18.33}, "ωB97M-V": {"core_hours": 42.44, "card_hours": 0.01}, "searches, and other runs": {"core_hours": 100.0, "card_hours": 0.1}}}